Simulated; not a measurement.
{"formula": "CuFe2H2As2O10", "space_group": "P-1", "property": "magnetic ground state among collinear orders", "method": {"name": "r²SCAN+U (U = 3 eV on Cu and 2.5 eV on Fe)", "program": "dft", "known_error": "On oxides and halides with a U in our tests, it told rightly whether a magnet has a net moment or is an antiferromagnet in 158 of 184, missed measured ordered moments by 0.3 μB on average, and gave an order to 10 of 11 that really have none. Its competing phases and elements may have used any of our builds. Put on one zero, their energies agreed within 0.13 meV per atom in nine of ten, but about one magnetic run in fifty ended in another state."}, "notes": ["The moments are spins alone, and a site's is that within a sphere whose radius is about 0.4 of its atom's shortest bond.", "A label such as O2 counts that element's sites, in the structure's order.", "A crystal with this formula and space group has been made, but this one began from another, predicted structure, and needn't have the same arrangement of atoms.", "In our tests on ten oxides and oxychlorides of divalent Cu, the gap in r²SCAN with a U missed measured ones by 0.4 eV on average, and was from 1.0 too narrow to 0.4 too wide.", "Where Cu is beyond divalent, the gap and the moments can be false: r²SCAN with a U gave both to LaCuO₃, whose films are paramagnetic metals (Wang et al., arXiv:2504.07369, 2025)."], "caution": "Some of these results are doubtful; see the notes after them.", "values": {"magnetic_order": "antiferromagnetic", "kind_of_order_is_decided_in_this_method": true, "net_moment_μB_per_formula_unit": 0.0, "site_moments_μB": {"Cu": [0.68, -0.68], "Fe": [3.9, -3.9], "O2": [0.3, -0.3], "O3": [0.05, -0.05], "O5": [0.05, -0.05]}, "list_of_orders": [{"order": "the ground state's order (spins opposed in none of the Fe–Fe pairs at 2.87 Å, all of the Cu–Fe pairs at 2.99 Å, none at 5.04 Å and none of the Fe–Fe pairs at 5.25 Å)", "energy_meV_per_magnetic_atom": -16.1}, {"order": "spins opposed in none of the Fe–Fe pairs at 2.87 Å, all of the Cu–Fe pairs at 2.99 Å, all at 5.04 Å and all of the Fe–Fe pairs at 5.25 Å", "energy_meV_per_magnetic_atom": -14.6}, {"order": "spins opposed in none of the Fe–Fe pairs at 2.87 Å, all of the Cu–Fe pairs at 2.99 Å, none at 5.04 Å and all of the Fe–Fe pairs at 5.25 Å", "energy_meV_per_magnetic_atom": -14.5}, {"order": "Cu opposed to Fe (spins opposed in none of the Fe–Fe pairs at 2.87 Å, all of the Cu–Fe pairs at 2.99 Å, all at 5.04 Å and none of the Fe–Fe pairs at 5.25 Å)", "energy_meV_per_magnetic_atom": -12.3}, {"order": "spins opposed in all of the Fe–Fe pairs at 2.87 Å, none of the Cu–Fe pairs at 2.99 Å, all at 5.04 Å and none of the Fe–Fe pairs at 5.25 Å", "energy_meV_per_magnetic_atom": -2.9}, {"order": "parallel spins", "energy_meV_per_magnetic_atom": 0}]}, "structure": {"cell": {"a": 5.1, "b": 5.318, "c": 7.73, "alpha": 104.01, "beta": 105.86, "gamma": 101.38}, "sites": [["Cu", "1a", 0, 0, 0], ["Fe", "2i", 0.1845, 0.5988, 0.1932], ["H", "2i", 0.2392, 0.3494, 0.6295], ["As", "2i", 0.2927, 0.7916, 0.6741], ["O", "2i", 0.0287, 0.7534, 0.7661], ["O", "2i", 0.14, 0.3303, 0.9583], ["O", "2i", 0.1572, 0.7855, 0.4493], ["O", "2i", 0.4132, 0.5001, 0.6709], ["O", "2i", 0.4312, 0.9447, 0.1919]], "relaxed_in": "r²SCAN+U (U = 3 eV on Cu and 2.5 eV on Fe)", "starting_structure": "a calculated one from the Alexandria database"}, "ground_state": {"method": "r²SCAN+U", "program": "dft", "energy_above_hull_meV_per_atom": 86}, "notes_on_the_results": {"notes": ["By their coarse meshes of k-points, the list's energies can be several meV off.", "The crystal lies 86 meV per atom above another structure of this formula, one from our own calculations in space group P-1 too but with its atoms arranged differently.", "Spins are parallel out to 2.86 Å, and opposed in all of the Cu–Fe pairs at 3.00 Å and in all at 3.04 Å.", "This is the lowest state found from 25 collinear starts. The list's distances and energies, per Cu or Fe atom, are from rougher runs with fewer k-points, on the structure relaxed from parallel spins. With the two compared states relaxed and with the full k-points, this state lies 18.6 meV per Cu or Fe atom below parallel spins. The list leaves out further states, from −13.0 up.", "The electrons with a U may settle in several states, and this is the lowest that a search found in this cell."]}}